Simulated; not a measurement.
{"formula": "La2NCl", "space_group": "R-3m", "property": "Bader charges", "method": {"name": "r²SCAN, with Bader's analysis of the density", "program": "our DFT code", "known_error": "In our tests on over 100 crystals, our DFT code's and VASP's mean charges of an element differed by 0.01 e in the median, and by about 0.3 e at most, in perchlorates, where our DFT code's match a calculation with all the electrons."}, "notes": ["A Bader charge is not an oxidation state: in a salt it's usually smaller, and in an alloy it also counts how the atoms share the space.", "Our own script averages the atoms' charges, and gives any maximum of the density on a bond between two like atoms of a non-metal or metalloid to those atoms.", "Electrons between the atoms, as in an electride, count as an atom's unless the density has a maximum there."], "structure": {"cell": {"a": 3.772, "c": 21.442}, "sites": [["La", "6c", 0, 0, 0.2701], ["N", "3a", 0, 0, 0], ["Cl", "3b", 0, 0, 0.5]], "relaxed_in": "r²SCAN", "starting_structure": "a calculated one, made by putting other elements into a structure from the Materials Project or the Crystallography Open Database and relaxing it with the learned potential PET-OMat"}, "values": {"mean_charges_e": {"La": 1.38, "N": -1.87, "Cl": -0.89}, "mean_basin_volumes_Å3": {"La": 23.1, "N": 15.4, "Cl": 26.5}}, "ground_state": {"method": "r²SCAN", "program": "our DFT code", "energy_above_hull_meV_per_atom": 0, "magnetic_order": "none"}, "run_times": {"this_property": ["Our DFT code, r²SCAN single point with Bader charges (4 atoms, 2,916 k-points): 22 s on 4 vCPUs (Intel Xeon)."]}}